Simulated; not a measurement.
{"formula": "LiTlPb2Br6", "space_group": "R3", "property": "refractive index and optical absorption", "method": {"name": "r²SCAN+rVV10 by independent particles, moved to HSE06's gap, without excitons, local fields, phonons or spin–orbit coupling", "program": "dft", "known_error": "In our tests on 54 crystals with direct gaps over 1.2 eV, it missed the refractive index measured below the gap by 3% on average, while Abbe numbers were about a quarter too high, and absorption near the edge was often only half the measured."}, "notes": ["If p, d or f levels of Tl and Pb form a band edge, spin–orbit coupling mixes them, which can shrink the spread between polarisations.", "The onsets share the error of HSE06's gap. In our tests on 56 compounds of Tl, Pb or Bi, HSE06 without spin–orbit coupling missed the measured gap by 0.5 eV on average, and was usually too wide.", "If this is a halide perovskite, its gap with the coupling is far too narrow: in our tests by 0.5 eV with germanium, and in static cubic cells by 1.1 to 2.1 with tin and 1.5 with lead.", "The remaining notes are on the crystal's structure and ground state.", "Without spin–orbit coupling, the gap in r²SCAN+rVV10 of a halide of Tl or Pb is typically about 10% too narrow.", "With spin–orbit coupling a gap in r²SCAN+rVV10 is usually too narrow, so it needn't be nearer the real one than the gap without."], "caution": "Some of these results are doubtful; see the notes after them.", "values": {"refractive_index_at_long_wavelengths": 2.14, "electronic_permittivity": 4.58, "refractive_index_at_589_nm": 2.25, "refractive_index_at_589_nm_by_polarisation": {"across c": 2.26, "along c": 2.24}, "birefringence_at_long_wavelengths": 0.016, "birefringence_at_589_nm": 0.015, "abbe_number": 13, "onset_of_direct_absorption_at_1_per_μm_eV": 3.48, "onset_above_band_gap_eV": 0.03, "onset_of_direct_absorption_at_10_per_μm_eV": 3.88, "direct_absorption_at_589_nm_per_μm": 0, "efficiency_of_an_ideal_solar_cell_0.5_μm_thick_by_direct_absorption_percent": 1.3}, "structure": {"cell": {"a": 7.527, "c": 20.525}, "sites": [["Li", "3a", 0, 0, 0], ["Tl", "3a", 0, 0, 0.4845], ["Pb", "3a", 0, 0, 0.1924], ["Pb", "3a", 0, 0, 0.678], ["Br", "9b", 0.0268, 0.3501, 0.5944], ["Br", "9b", 0.064, 0.7004, 0.7534]], "relaxed_in": "r²SCAN+rVV10", "starting_structure": "a calculated one from the Alexandria database"}, "ground_state": {"method": "r²SCAN+rVV10", "program": "dft", "energy_above_hull_meV_per_atom": 73, "magnetic_order": "none"}, "notes_on_the_results": {"notes": ["Every transition is moved up by 0.38 eV, which makes the least direct gap 3.44 eV, as in HSE06. That is also its band gap.", "The transition across r²SCAN+rVV10's least direct gap, at Γ, is allowed: its Kane energy 2|p|²/m is 1.54 eV, as a mean over polarisations (0.00 across c and 4.6 along c).", "Some polarisation reaches 1 per μm at 3.44 eV, and at 3.53 eV all of them do, a spread of 0.09 eV. By axis, it is first reached at 3.53 eV across c and 3.44 eV along c.", "Up to 10 eV, the mean ε₂, smoothed by 0.1 eV, has a peak of 7.4 at 5.2 eV.", "Spin–orbit coupling, which is left out, narrows the least direct gap by 0.92 eV, and may move the onsets by as much. The Abbe number would be lower, with the edge so near to blue light. A solar cell's efficiency could be far from this one."]}, "run_times": {"this_property": ["HSE06 single point with band energies (10 atoms, 16 k-points, bands at 3 k-points): 25 s on 16 vCPUs (Intel Xeon).", "r²SCAN+rVV10 single point with independent-particle optics (10 atoms, 4×4×4 k-mesh, 101 bands, k·p interpolation between the k-points): 37 s on 4 vCPUs (Intel Xeon).", "r²SCAN+rVV10 single point with independent-particle optics (10 atoms, 4×4×4 k-mesh, 1 k-point for the optics, 24 empty bands): 46 s on 4 vCPUs (Intel Xeon).", "Together these used 12 vCPU-minutes."]}}